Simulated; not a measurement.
{"formula": "C5H9NO", "space_group": "P2_1/c", "property": "relaxed structure and formation energy", "method": {"name": "r²SCAN+rVV10", "program": "dft", "known_error": "On molecular and organic crystals with hydrogen in our tests, none with a Hubbard U, it put 14 formation energies 0.1 eV per atom below their measured enthalpies, and made volumes 5% too small, on average. Its competing phases and elements may have used any of our builds. Put on one zero, their energies agreed within 0.13 meV per atom in nine of ten, but about one magnetic run in fifty ended in another state."}, "notes": ["A learned potential took the relaxation's first steps, and DFT finished it. No distortion of lower symmetry was looked for, except any that an order of spins or orbitals brings, so the crystal may be unstable against one.", "The hull is built from a list of measured and predicted phases of these elements, in the same method. Most of those were relaxed by a learned potential and then loosely by DFT, which in a few left the potential's cell as it was.", "The formation energy leaves out zero-point energy, which matters with so much hydrogen.", "The cohesive energy is relative to free atoms, and not to free molecules.", "An organic compound can lie far above the hull and still keep, since its bonds change only over high barriers.", "The groups are judged by their atoms' distances, and leave out bonds to metals.", "A label such as C1 counts that element's sites, in the structure's order.", "The formation energy is relative to graphite, H₂ molecules, O₂ molecules and N₂ molecules.", "In a crystal of molecules, the gap in r²SCAN+rVV10 was typically 35 to 45% narrower than by G₀W₀ in our tests."], "values": {"formation_energy_eV_per_atom": -0.268, "energy_above_hull_meV_per_atom": 107, "cohesive_energy_eV_per_atom": 4.47, "band_gap_eV": 4.96, "gap_is_direct": false, "least_direct_gap_eV": 5.02, "density_g_per_cm3": 1.36, "volume_Å3_per_atom": 7.58, "magnetic_order": "none", "covalent_groups_of_non_metals_per_formula_unit": {"C5H9NO": 1}, "dimensions_of_bonding": 0, "is_polar": false, "nearest_neighbours_Å": {"C–H": 1.09, "C–O": 1.23, "C–N": 1.35}, "neighbours": {"C1": "1 O at 1.23 Å, 1 N at 1.35 Å and 1 C at 1.51 Å", "C2 and C3": "2 H at 1.09 Å (108° apart) and 2 C at 1.51 to 1.54 Å (C–C–C 105°)", "C4": "3 H (2 at 1.09 and 1 at 1.10 Å) and 1 N at 1.44 Å", "C5": "2 H at 1.09 and 1.10 Å (107° apart), 1 N at 1.46 Å and 1 C at 1.54 Å (N–C–C 104°)", "H1, H2, H3, H4, H5, H6, H7, H8 and H9": "1 C at 1.09 to 1.10 Å", "O": "1 C at 1.23 Å", "N": "3 C (1 at 1.35, 1 at 1.44 and 1 at 1.46 Å)"}, "lowest_mixture_of_other_formulas": [{"formula": "NH3·H2O", "space_group": "Pbca", "share_of_atoms": 0.438, "formation_energy_eV_per_atom": -0.675}, {"formula": "CH4", "space_group": "I-43m", "share_of_atoms": 0.312, "formation_energy_eV_per_atom": -0.258, "structure_is_from": "the Materials Project"}, {"formula": "C", "share_of_atoms": 0.25}], "energy_above_that_mixture_meV_per_atom": 107}, "structure": {"cell": {"a": 6.152, "b": 11.914, "c": 7.102, "beta": 111.25}, "sites": [["C", "4e", 0.0054, 0.2132, 0.1316], ["C", "4e", 0.0452, 0.6624, 0.8729], ["C", "4e", 0.1788, 0.1047, 0.631], ["C", "4e", 0.3424, 0.0904, 0.1769], ["C", "4e", 0.3663, 0.1971, 0.6929], ["H", "4e", 0.0924, 0.6414, 0.7427], ["H", "4e", 0.1544, 0.0741, 0.4801], ["H", "4e", 0.1952, 0.6432, 1.0091], ["H", "4e", 0.2247, 0.0334, 0.7339], ["H", "4e", 0.2139, 0.0284, 0.0922], ["H", "4e", 0.4186, 0.0633, 0.3352], ["H", "4e", 0.4841, 0.1905, 0.8509], ["H", "4e", 0.4829, 0.0953, 0.1178], ["H", "4e", 0.4758, 0.1969, 0.6013], ["O", "4e", 0.1356, 0.6365, 0.3875], ["N", "4e", 0.2327, 0.1991, 0.159]], "relaxed_in": "r²SCAN+rVV10", "before_relaxation": {"source": "a measured one from the Crystallography Open Database", "space_group": "P2_1/c", "cell": {"a": 6.221, "b": 12.076, "c": 7.529, "beta": 111.03}, "sites": [["C", "4e", 0.0006, 0.2117, 0.1369], ["C", "4e", 0.0453, 0.6653, 0.8615], ["C", "4e", 0.175, 0.1097, 0.6424], ["C", "4e", 0.3343, 0.0899, 0.1872], ["C", "4e", 0.3575, 0.2002, 0.7062], ["H", "4e", 0.082, 0.6477, 0.748], ["H", "4e", 0.158, 0.0873, 0.512], ["H", "4e", 0.18, 0.6468, 0.97], ["H", "4e", 0.222, 0.0456, 0.726], ["H", "4e", 0.226, 0.0381, 0.114], ["H", "4e", 0.407, 0.0653, 0.324], ["H", "4e", 0.456, 0.1953, 0.841], ["H", "4e", 0.469, 0.0887, 0.139], ["H", "4e", 0.469, 0.2004, 0.636], ["O", "4e", 0.1406, 0.6371, 0.3869], ["N", "4e", 0.2255, 0.1975, 0.1672]]}}, "measured": ["Measured at 168 K: a = 6.221 Å, b = 12.076 Å, c = 7.529 Å and β = 111.03° (Acta Crystallographica B, 1996; COD 2101650). The relaxed volume is 8.1% smaller. In the measured cell, the relaxed fractional coordinates put every atom but H within 0.14 Å of its measured place, and every H within 0.29 Å. A measured place of H is often rough, above all where it was found with X-rays, which hardly see H and put it too near the atom that it is bonded to."], "notes_on_the_results": {"notes": ["Its volume ends 8% smaller than in the measured structure from which it began. The calculation leaves out thermal and zero-point expansion.", "The strongest bonds, judged by their lengths, form separate C₅H₉ON groups, and the shortest contact between those is H–H at 2.21 Å. Between atoms other than H it is C–O at 3.36 Å.", "No other structure of this formula was found to lie lower.", "No moments survive from a start with parallel spins.", "The band gap is indirect, from Γ to the zone-boundary point k = (0.5, 0, 0). The least direct gap lies at the zone-boundary point k = (0.5, 0, 0). Here k is in the reciprocal axes of the conventional cell."]}, "run_times": {"relaxation_and_ground_state": ["The learned potential PET-MAD, first guess at the structure, which DFT may not use (64 atoms): 32 s on 4 vCPUs (AMD EPYC).", "r²SCAN+rVV10 single point (64 atoms, 18 k-points, spin-polarised): 25 s on 16 vCPUs (AMD EPYC).", "r²SCAN+rVV10 relaxation, 3 runs (64 atoms): from 14 s (90 k-points, 2 steps) to 36 s (18 k-points, 13 steps) on 16 vCPUs, summing to 74 s.", "r²SCAN+rVV10 single point with band energies, 2 runs (64 atoms, 24 k-points): 18 s (bands at 21 k-points) and 40 s (bands at 81 k-points) on 16 vCPUs (Intel Xeon).", "Together these used 44 vCPU-minutes."]}}